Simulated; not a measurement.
{"formula": "CoVO4", "space_group": "C2/m", "property": "spin–orbit splittings at the band edges", "method": {"name": "r²SCAN with spin–orbit coupling", "program": "dft", "known_error": "In our tests on 11 semiconductors with no atom heavier than tellurium, r²SCAN's split-off energies were typically 5% under the measured ones (in Carrier and Wei, arXiv:cond-mat/0403409), while its gaps are usually too narrow, and its spin splittings have had only one test against measurement (Sakano et al., arXiv:1205.3005)."}, "notes": ["The bands, and so the gap, were made self-consistent with spin–orbit coupling, with no atom moved.", "The crystal has an inversion, which with time reversal keeps every level twofold, so no band's spins are split.", "Coordinates of k are in the reciprocal axes of the conventional cell.", "The remaining notes are on the crystal's structure and ground state.", "In a compound of low-spin Fe, Co or Ni without moments, the gap in r²SCAN+U can be too wide as well as too narrow."], "structure": {"cell": {"a": 11.616, "b": 3.671, "c": 6.273, "beta": 107.87}, "sites": [["Co", "4i", 0.2071, 0, 0.3221], ["V", "4i", 0.1023, 0, 0.7349], ["O", "4i", 0.0506, 0, 0.3465], ["O", "4i", 0.147, 0, 0.0087], ["O", "4i", 0.2604, 0, 0.6405], ["O", "4i", 0.3673, 0, 0.3121]], "relaxed_in": "r²SCAN+U (U = 2.3 eV on Co and 1 eV on V)", "starting_structure": "a calculated one from the Alexandria database"}, "values": {"r²SCAN_gap_without_the_coupling_eV": 1.3, "r²SCAN_gap_with_the_coupling_eV": 1.3, "valence_top_at": "near k = (0.5, 0.44, 0.21)", "conduction_bottom_at": "near k = (1, 0, −0.25)", "valence_spin_splitting_meV": 0, "valence_spin_splitting_coefficient_α_eV_Å": 0, "conduction_spin_splitting_meV": 0, "conduction_spin_splitting_coefficient_α_eV_Å": 0}, "ground_state": {"method": "r²SCAN+U", "program": "dft", "energy_above_hull_meV_per_atom": 38, "magnetic_order": "none"}, "notes_on_the_results": {"notes": ["Without the coupling, neither edge is a threefold level that lies clear of the other bands, so no split-off energy is given."]}, "run_times": {"this_property": ["r²SCAN single point, 2 runs (12 atoms): 5 s (72 k-points) and 16 s (288 k-points) on 4 vCPUs (AMD EPYC).", "r²SCAN single point with band energies (12 atoms, 72 k-points, bands at 143 k-points): 10 s on 16 vCPUs (AMD EPYC).", "r²SCAN single point with band energies, 2 runs (12 atoms, 72 k-points): 8 s (bands at 43 k-points) and 9 s (bands at 26 k-points) on 4 vCPUs (AMD EPYC).", "r²SCAN+SOC single point with band energies (12 atoms, 72 k-points, with a search for the band edges over many further k-points): 10 s on 16 vCPUs (AMD EPYC).", "Together these used 7.9 vCPU-minutes."]}}